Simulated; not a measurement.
{"formula": "Zr3RhGa3", "space_group": "Cmcm", "property": "orbital make-up of the electronic states", "method": {"name": "r²SCAN, with Löwdin's projections of the states", "program": "our DFT code", "known_error": "In our tests on 61 crystals, our DFT code and VASP agreed within 0.05 eV on a centre and 1 point on a share nine times in ten, but another choice of orbitals often changes a share by 10 to 60% of itself, and typically moves a centre by 0.1 eV, or by 0.3 for an early metal's d and 0.7 for a metal's p."}, "notes": ["Our DFT code projects the states on free atoms' orbitals, made orthogonal by Löwdin's method, and our own script averages over energy, so counts and shares are approximate.", "A shell's centre is the mean energy of the middle 80% of its filled states, over all its element's atoms, and its marks are the means around their 10% and 90% points. Its count includes its share of the bonds, so a formally empty shell has one too.", "Energies are from the Fermi level, and states are counted down to −12 eV, or −17 for Zr 4d, Ga 4s and Ga 4p. A shell may have gaps between its marks, so its centre is a mean and needn't be a level. Weight in a distant band can pull a mark far out, and the centre too.", "Densities of states are of both spins, and are converged to about 5%, except beside narrow peaks and in dips. Those at the Fermi level are averaged over about 0.1 eV, so beside a steep edge they take in its tail.", "The rest of the states lies in shells that aren't named, such as most elements' outer s, or in no orbital, as between the atoms. Most metals' empty p shells aren't projected on, so their neighbours' counts and shares take in part of that weight."], "structure": {"cell": {"a": 3.672, "b": 10.276, "c": 13.457}, "sites": [["Zr", "4c", 0, 0.0052, 0.25], ["Zr", "8f", 0, 0.3097, 0.096], ["Rh", "4a", 0, 0, 0], ["Ga", "4c", 0, 0.7381, 0.25], ["Ga", "8f", 0, 0.4085, 0.6026]], "relaxed_in": "r²SCAN", "starting_structure": "a calculated one from the Alexandria database"}, "values": {"filled_shells": {"Zr 4d": {"electrons_per_atom": 3.0, "centre_eV": -1.73, "lower_mark_eV": -5.2, "upper_mark_eV": -0.3}, "Rh 4d": {"electrons_per_atom": 8.3, "centre_eV": -2.86, "lower_mark_eV": -4.3, "upper_mark_eV": -1.2}, "Ga 4s": {"electrons_per_atom": 1.1, "centre_eV": -7.0, "lower_mark_eV": -9.0, "upper_mark_eV": -3.3}, "Ga 4p": {"electrons_per_atom": 2.4, "centre_eV": -2.75, "lower_mark_eV": -6.3, "upper_mark_eV": -0.8}}, "states_at_the_fermi_level_per_eV_per_atom": 0.77, "mean_states_per_eV_per_atom_in_ranges_from_the_fermi_level": {"−1.5 to 0 eV": 0.79, "−0.3 to 0 eV": 0.71, "0 to 0.3 eV": 0.71, "0 to 1.5 eV": 0.56}, "shares_at_the_fermi_level_percent": {"Zr 4d": 67, "Ga 4p": 13, "Rh 4d": 12, "Ga 4s": 2, "the rest": 6}, "states_at_the_fermi_level_per_eV_per_atom_of_its_element": {"Zr 4d": 1.2, "Rh 4d": 0.65, "Ga 4s": 0.032, "Ga 4p": 0.23}}, "ground_state": {"method": "r²SCAN", "program": "our DFT code", "energy_above_hull_meV_per_atom": 70, "magnetic_order": "none"}, "notes_on_the_results": {"notes": ["Within 1.5 eV of the Fermi level the density of states, per eV and atom and averaged over about 0.1 eV, is highest (0.99) at the lower end of that range. Within 1.5 eV of the Fermi level it is lowest (0.30) at the upper end of that range."]}, "run_times": {"this_property": ["Our DFT code, r²SCAN single point with density of states (14 atoms, 300 k-points, 1,805-point k-mesh for the density of states): 88 s on 16 vCPUs (Intel Xeon)."]}}